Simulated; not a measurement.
{"formula": "Sr4Ru4O11", "space_group": "P1", "property": "electric field gradients and quadrupole couplings", "method": {"name": "r²SCAN", "program": "dft", "known_error": "In our tests on 74 crystals, none a known magnet or with a U, 83 quadrupole couplings lay typically 10% from the measured ones, but small ones can be far off, and in four salts with nearly degenerate d orbitals Fe's Mössbauer splittings were mostly 1.6 to 3 times too large."}, "notes": ["The gradients are for atoms at rest. Vzz is the tensor's principal value of largest size. A coupling is the size of eQVzz/h, for the isotope's tabulated quadrupole moment Q (Stone, IAEA, INDC(NDS)-0833, 2021). A site's number counts its element's sites in the structure's order.", "The gradients are those of the magnetic state, whose order, uneven filling of the orbitals or slight distortion can give a site a gradient or an asymmetry that the structure's symmetry forbids. Where it makes a site's atoms differ, the largest is given. An NQR line leaves out the hyperfine field of that order, which would split it.", "The remaining notes are on the crystal's structure and ground state.", "Without a U, r²SCAN can turn an insulating oxide or halide with moments into a metal.", "r²SCAN can give a metal moments that are too large, or that the real one lacks, and can choose the wrong order."], "caution": "Some of these results are doubtful; see the notes after them.", "values": {"sites": {"Sr1": {"Vzz_1e21_V_per_m2": -5.88, "asymmetry": 0.8, "isotope": "87Sr", "quadrupole_coupling_size_MHz": 43.3, "highest_NQR_line_MHz": 6.84}, "Sr2": {"Vzz_1e21_V_per_m2": -5.69, "asymmetry": 0.76, "isotope": "87Sr", "quadrupole_coupling_size_MHz": 41.9, "highest_NQR_line_MHz": 6.65}, "Sr3": {"Vzz_1e21_V_per_m2": -2.38, "asymmetry": 0.77, "isotope": "87Sr", "quadrupole_coupling_size_MHz": 17.6, "highest_NQR_line_MHz": 2.78}, "Sr4": {"Vzz_1e21_V_per_m2": -2.4, "asymmetry": 0.46, "isotope": "87Sr", "quadrupole_coupling_size_MHz": 17.7, "highest_NQR_line_MHz": 2.9}, "Ru1": {"Vzz_1e21_V_per_m2": -4.26, "asymmetry": 0.12, "isotope": "101Ru", "quadrupole_coupling_size_MHz": 47.4, "highest_NQR_line_MHz": 14.2}, "Ru2": {"Vzz_1e21_V_per_m2": 1.36, "asymmetry": 0.94, "isotope": "101Ru", "quadrupole_coupling_size_MHz": 15.1, "highest_NQR_line_MHz": 4.04}, "Ru3": {"Vzz_1e21_V_per_m2": 1.61, "asymmetry": 0.71, "isotope": "101Ru", "quadrupole_coupling_size_MHz": 17.9, "highest_NQR_line_MHz": 4.97}, "Ru4": {"Vzz_1e21_V_per_m2": -1.84, "asymmetry": 0.2, "isotope": "101Ru", "quadrupole_coupling_size_MHz": 20.5, "highest_NQR_line_MHz": 6.09}, "O1": {"Vzz_1e21_V_per_m2": 8.7, "asymmetry": 0.11, "Vzz_axis": "along c (towards a neighbouring Ru)", "isotope": "17O", "quadrupole_coupling_size_MHz": 5.38, "highest_NQR_line_MHz": 1.61}, "O2": {"Vzz_1e21_V_per_m2": 9.56, "asymmetry": 0.04, "Vzz_axis": "towards a neighbouring Ru", "isotope": "17O", "quadrupole_coupling_size_MHz": 5.92, "highest_NQR_line_MHz": 1.77}, "O3": {"Vzz_1e21_V_per_m2": 8.7, "asymmetry": 0.22, "Vzz_axis": "towards a neighbouring Ru", "isotope": "17O", "quadrupole_coupling_size_MHz": 5.38, "highest_NQR_line_MHz": 1.6}, "O4": {"Vzz_1e21_V_per_m2": 9.66, "asymmetry": 0.06, "Vzz_axis": "towards a neighbouring Ru", "isotope": "17O", "quadrupole_coupling_size_MHz": 5.98, "highest_NQR_line_MHz": 1.79}, "O5": {"Vzz_1e21_V_per_m2": 16.3, "asymmetry": 0.21, "Vzz_axis": "towards a neighbouring Ru", "isotope": "17O", "quadrupole_coupling_size_MHz": 10.1, "highest_NQR_line_MHz": 3.0}, "O6": {"Vzz_1e21_V_per_m2": 8.71, "asymmetry": 0.15, "Vzz_axis": "towards a neighbouring Ru", "isotope": "17O", "quadrupole_coupling_size_MHz": 5.39, "highest_NQR_line_MHz": 1.61}, "O7": {"Vzz_1e21_V_per_m2": 8.6, "asymmetry": 0.18, "Vzz_axis": "along c (towards a neighbouring Ru)", "isotope": "17O", "quadrupole_coupling_size_MHz": 5.33, "highest_NQR_line_MHz": 1.59}, "O8": {"Vzz_1e21_V_per_m2": 10.1, "asymmetry": 0.37, "Vzz_axis": "towards a neighbouring Ru", "isotope": "17O", "quadrupole_coupling_size_MHz": 6.23, "highest_NQR_line_MHz": 1.82}, "O9": {"Vzz_1e21_V_per_m2": 8.71, "asymmetry": 0.22, "Vzz_axis": "towards a neighbouring Ru", "isotope": "17O", "quadrupole_coupling_size_MHz": 5.39, "highest_NQR_line_MHz": 1.6}, "O10": {"Vzz_1e21_V_per_m2": 9.56, "asymmetry": 0.03, "Vzz_axis": "towards a neighbouring Ru", "isotope": "17O", "quadrupole_coupling_size_MHz": 5.92, "highest_NQR_line_MHz": 1.77}, "O11": {"Vzz_1e21_V_per_m2": 8.58, "asymmetry": 0.15, "Vzz_axis": "along c (towards a neighbouring Ru)", "isotope": "17O", "quadrupole_coupling_size_MHz": 5.31, "highest_NQR_line_MHz": 1.59}}}, "structure": {"cell": {"a": 5.564, "b": 5.57, "c": 7.833, "alpha": 90.31, "beta": 89.63, "gamma": 90.47}, "sites": [["Sr", "1a", 0, 0, 0], ["Sr", "1a", 0.0138, -0.0119, 0.498], ["Sr", "1a", 0.4761, 0.4753, 1.0025], ["Sr", "1a", 0.4897, 0.4635, 0.4961], ["Ru", "1a", -0.0152, 0.4887, 0.749], ["Ru", "1a", -0.0143, 0.4842, 0.249], ["Ru", "1a", 0.4969, 0.973, 0.2493], ["Ru", "1a", 0.5064, 0.9667, 0.7492], ["O", "1a", -0.0589, 0.456, 0.9945], ["O", "1a", 0.2116, 0.7582, 0.2155], ["O", "1a", 0.24, 0.736, 0.7885], ["O", "1a", 0.2686, 0.2562, 0.2507], ["O", "1a", 0.2418, 0.2404, 0.7477], ["O", "1a", 0.4692, 0.9271, 0.5036], ["O", "1a", 0.542, 0.0052, 0.9952], ["O", "1a", 0.7027, 0.69, 0.2473], ["O", "1a", 0.7473, 0.2226, 0.7098], ["O", "1a", 0.7705, 0.1983, 0.2827], ["O", "1a", 1.0118, 0.5334, 0.5034]], "relaxed_in": "r²SCAN", "starting_structure": "a calculated one from the Open Quantum Materials Database"}, "ground_state": {"method": "r²SCAN", "program": "dft", "energy_above_hull_meV_per_atom": 98, "magnetic_order": "ferromagnetic"}, "notes_on_the_results": {"notes": ["By Löwdin's projections, O4's p orbital along the axis of Vzz holds 1.50 electrons, and the two across it 1.73 each on average; O5's p orbital along the axis of Vzz holds 1.36 electrons, and the two across it 1.76 each on average; O8's p orbital along the axis of Vzz holds 1.48 electrons, and the two across it 1.72 each on average. These counts move charge from anions to cations, so they compare only between sites with like neighbours, and to about 0.03 electron. In our tests such counts followed large changes of a gradient, but not always those of about 10%.", "At Sr1, Sr2, Sr3, Sr4, Ru1, Ru2, Ru3 and Ru4, a coarser mesh of k-points may change the gradient by up to a quarter, or by 0.04 × 10²¹ V/m² where it is small.", "Where the asymmetry is near 1, Vzz's sign and axis say little.", "The remaining notes are on the crystal's structure and ground state.", "The crystal's relaxation moved far from the starting structure.", "The crystal's structure is within 0.1 Å of space group C2.", "Another structure of this formula, one built by analogy with a form of Sr₄Fe₄O₁₁, in space group Cmmm, lies 8 meV per atom below the crystal.", "The ground state leaves out spin–orbit coupling, which is strong on Ru, and can change or remove the moments, and with them the order and any gap."]}, "run_times": {"this_property": ["r²SCAN single point with electric field gradients, 2 runs (19 atoms, spin-polarised): 2.6 min (378 k-points) and 5.3 min (768 k-points) on 16 vCPUs (AMD EPYC).", "r²SCAN single point (19 atoms, 400 k-points, spin-polarised): 3.6 min on 16 vCPUs (AMD EPYC).", "Together these used 3.1 vCPU-hours."]}}